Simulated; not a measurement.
{"formula": "Sr3Pd8Bi", "space_group": "R3m", "property": "plasma frequency and Fermi velocity", "method": {"name": "r²SCAN", "program": "The DFT code and BoltzTraP2 26.3.1", "known_error": "In our tests on 28 metals, its plasma frequencies missed the measured ones by 13% in the median and were mostly too high, most of all in the magnets Fe and FeSn, at 1.7 and 2.6 times the measured."}, "notes": ["BoltzTraP2 interpolated the bands from 266 irreducible k-points. The sums over the Fermi surface are at 300 K, without spin–orbit coupling. The plasma frequency is Drude's, unscreened. All electrons are taken to have one mean free path λ, which isn't calculated. Correlations that make electrons heavier are left out."], "values": {"plasma_frequency_eV": 2.34, "rms_fermi_velocity_1e5_m_per_s": 2.7, "resistivity_times_mean_free_path_1e-16_ohm_m2": 26.1, "lowest_plasma_frequency_eV": 1.82, "highest_plasma_frequency_eV": 2.57, "resistivity_times_mean_free_path_along_best_axis_1e-16_ohm_m2": 22.2, "resistivity_times_mean_free_path_along_worst_axis_1e-16_ohm_m2": 40.2}, "structure": {"cell": {"a": 5.565, "c": 26.872}, "sites": [["Sr", "3a", 0, 0, 0], ["Sr", "3a", 0, 0, 0.1288], ["Sr", "3a", 0, 0, 0.5126], ["Pd", "3a", 0, 0, 0.3145], ["Pd", "3a", 0, 0, 0.8154], ["Pd", "9b", 0.1655, 0.8345, 0.3992], ["Pd", "9b", 0.166, 0.834, 0.8991], ["Bi", "3a", 0, 0, 0.6421]], "relaxed_in": "r²SCAN", "starting_structure": "a calculated one from the Alexandria database"}, "ground_state": {"method": "r²SCAN", "program": "dft", "energy_above_hull_meV_per_atom": 55, "magnetic_order": "none"}, "notes_on_the_results": {"notes": ["The plasma frequency is 2.57 eV in the ab plane and 1.82 along c, with a root mean square of 2.34. On their own k-mesh, these sums have 0.58 states per eV and atom at the Fermi level.", "The resistivity times λ is 22.2 × 10⁻¹⁶ Ω m² in the ab plane and 40.2 along c, with a harmonic mean of 26.1."]}, "run_times": {"this_property": ["r²SCAN single point with band energies (12 atoms, 196 k-points, bands at 42 k-points): 60 s on 4 vCPUs (Intel Xeon).", "r²SCAN single point with band energies, 4 runs (12 atoms, 196 k-points): from 9 s (bands at 98 k-points) to 41 s (bands at 266 k-points) on 16 vCPUs, summing to 1.9 min.", "BoltzTraP2, band interpolation and Boltzmann transport, 3 runs (12 atoms, 8 bands): from 3 s (98 irreducible k-points) to 4 s (266 irreducible k-points) on 4 vCPUs (Intel Xeon), summing to 11 s.", "Together these used 34 vCPU-minutes."]}}